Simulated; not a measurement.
{"property": "capture of carriers at a defect's level", "host": "β-Ga₂O₃", "formula": "Ga2O3", "space_group": "C2/m", "defect": "Ca on a site of Ga next to Mg on a site of Ga", "symbol": "Ca_Ga–Mg_Ga", "level": "(0/-1)", "lies_on": "site 2 of Ga's 2 kinds (6 O at a mean 2.00 Å in the crystal) and site 2 of Ga's 2 kinds (6 O at a mean 2.00 Å in the crystal)", "method": "Every value is calculated by DFT, and not measured, in our plane-wave PAW DFT code. Each is under its method's name: the screened hybrid HSE06; DD-r²SCAN, which is r²SCAN with a share of 1/ε∞ = 0.265 of unscreened exact exchange; the middle-range hybrid HISS; or plain r²SCAN, whose gap is too narrow. The cell has 170 sites, on r²SCAN's lattice, with one mean-value k-point and smooth cutoffs centred on 510 eV (HSE06 and HISS) and 540 eV (DD-r²SCAN and r²SCAN). Each charge's start came from a search of many sites, shapes and spins in r²SCAN and HSE06, on an earlier build. HSE06 relaxed those starts. To find two states that a downhill path joins, one charge's structure is then given the other charge and relaxed. Each method relaxed both states at those spins, and followed each along the line through the minima, with closed shells kept unpolarised. Lower electronic states were searched for at both minima's structures, and not at the other points. The points take a looser SCF tolerance than the default, which moved a test's energy by under 0.2 meV. Where the carrier leaves its orbital on the defect, the difference of the two curves is extended as a straight line. Levels have Kumagai and Oba's correction (Phys. Rev. B 89, 195205), and count from that method's own band edges. The ions beyond the cell are added, as a second vibration that a point charge displaces, to the relaxation energies, Huang–Rhys factors, light, barriers and cross-sections. Cross-sections follow Alkauskas, Yan and Van de Walle (Phys. Rev. B 90, 075202), on each method's anharmonic curves. All take HSE06's electron–phonon coupling with the bands within 26 meV of the edge, uncorrected for the cell's charge, and a point charge's Sommerfeld factor at HSE06's harmonic mean mass. That analysis is by our own code. There is no spin–orbit coupling, dispersion term, vibrational entropy or narrowing of the gap by vibrations.", "lab_check": {"result": "This kind missed most of the marks that were set before it was compared with measurements. Only its levels passed. The figures are HSE06's, mostly for Si, Ge and GaN, and no gate oxide or silicon nitride was checked.", "levels": "Passed in HSE06 and DD-r²SCAN, and missed in the other two. 55 of 57 were found, and missed by 0.13 eV on average (10% of the gap), and by up to 0.67. DD-r²SCAN's missed by 0.13, HISS's by 0.18 and r²SCAN's by 0.28. Differences within a host missed by 0.14 eV, which is 90% of their mean size, though those over 0.2 eV had the right sign in 93% of pairs. The only three in oxides (Ga₂O₃ and ZnO) were all about 0.4 eV too shallow (34 to 71% of their depth). HSE06's gaps of GaN and AlN are 8% too narrow, and the other hybrids' 5 to 16% too wide. Oxides' gaps may be further off.", "relaxation_energies": "Missed. 20 were too large by 0.17 eV on average (53% of the measured mean), as an offset and not a factor, and the other hybrids' were larger still. In GaN about 0.07 eV of that comes from how the measured ones are defined. Changes within a host were good to 28%, and those over 0.1 eV had the right sign in 96% of pairs. Ten phonon energies were 37% too low, largely as they leave out the ions beyond the cell.", "light": "Missed. All 16 energies were too low, by 0.45 eV on average (17%; DD-r²SCAN's missed by 12% and HISS's by 11%) and by up to 1.3 in ZnO, though changes over 0.2 eV within a host all had the right sign. Ten widths in GaN were within 11% on average, but their order was unreliable.", "cross_sections": "Missed badly. 30 of 44 got a value. The 16 that release under three times their relaxation energy were off by a median factor of 10, and by up to 10⁵. The other 14 were off by a median factor of about 6,000, and by up to 10¹⁰ or more, nearly all too low, as were all 7 at attractive centres.", "barriers": "Missed. The cross-sections' own had a value for only 11, which missed by 0.02 eV on average, or as much as their size. Of the 16 classical barriers on the curves, 8 were under 0.1 eV, and the rest were 0.12 to 2.3 eV. So a high barrier or a small cross-section here doesn't show that the real capture is slow."}, "known_error": "A random sample, of 69 levels of 25 defects, was repeated in HSE06 in a cell about twice as large, at one k-point. In gaps over 2 eV the levels moved by 0.3% of the gap on average, the relaxation energies by 1.5% of their mean and the barriers by 5% of theirs. In narrower gaps those were 1.3%, 7% and 27%, the last mostly in a few cases. Cross-sections typically moved under twofold, but at worst by over 10⁵ (in Ge). By the later, fuller set of those repeats, about one in nine distances between the minima, and one in seven Huang–Rhys factors, moved by 10% or more. Searching 26 crossings in all coordinates changed their barriers by about 20% of their mean, and lowered 5 by over 0.1 eV. In a small cell, VASP's HSE06 repeated 172 sums of the two relaxation energies to 0.3% of their mean in the wider gaps, and to 0.5% in the narrower. In one more it ended in another electronic state, and was 55% higher. A barrier that rests on an extended curve is rough. Searching 61 defects again, with three times the random moves, found a lower state at 7 of their 183 stable charges (4%).", "definitions": "Q is the mass-weighted distance along the straight line from the higher charge's minimum (x = 0) to the lower's (x = 1). A charge's relaxation energy is its energy at the other's structure above its own minimum. Its phonon energy is from the cell's curvature along Q about that minimum, and its Huang–Rhys factor counts the phonons in its relaxation. A barrier on the curves is the least classical energy at which the two states meet, with the carrier at its band's edge. Tunnelling or a crossing off the line can make a real activation energy far lower, and a repulsive centre's field adds to it. Marcus's is (released − λ)²/4λ, for the mean relaxation energy λ, where the two are within twofold. A capture is inverted if it releases more than the final charge's relaxation energy. Light's energies are vertical ones, between the level and that band's edge. They're given where they lie in the gap and both charges keep the carrier on the defect, and don't show that it glows. A width is at half height, for a Gaussian. It takes one vibration along the line for all those in the cell, and so is narrower than they would give wherever soft and stiff ones both take part. A cross-section is for direct capture by many phonons alone, into one final structure, and is the coefficient over √(3kT/m), with the density-of-states mass. It leaves out capture through excited or hydrogen-like states, other vibrations, Auger capture and light, so a real one can be far larger. The carrier is taken to be in its band, though many oxides trap holes by themselves. A host's atom between the sites, with an empty site beside it, has sometimes just swung aside by about 1 Å, with its bonds whole. A small v is a vacancy.", "notes_with_values_in_HSE06_unless_they_name_another_method": ["In this host HSE06 traps a hole with no defect, about 0.24 eV from its band's edge. So a defect binds one only by as much as its level is deeper than that.", "Some of these results are doubtful; see the notes after them."], "band_gap_eV": {"HSE06": 4.21, "DD-r²SCAN": 5.54, "HISS": 5.39, "r²SCAN": 3.02}, "level_above_valence_band_eV": {"HSE06": 0.82, "DD-r²SCAN": 1.61, "HISS": 1.46, "r²SCAN": 0.16}, "distance_between_the_minima_u½Å": {"HSE06": 4.53, "DD-r²SCAN": 4.76, "HISS": 4.88, "r²SCAN": 0.66}, "longest_move_of_an_atom_Å": {"HSE06": 0.24, "DD-r²SCAN": 0.25, "HISS": 0.25, "r²SCAN": 0.03}, "part_of_each_relaxation_energy_from_ions_beyond_the_cell_eV": 0.3, "states": [{"charge": 0, "net_spin_μB": 0, "structure_in_HSE06": "One Ca lies on a 6-fold site of Ga, with 6 O at 2.15 to 2.32 Å. One Mg lies on a 6-fold site of Ga, with 6 O at 1.98 to 2.17 Å. Those two atoms are 3.18 Å apart.", "relaxation_energy_eV": {"HSE06": 0.78, "DD-r²SCAN": 1.2, "HISS": 1.36, "r²SCAN": 0.33}, "phonon_energy_meV": {"r²SCAN": 25}, "Huang_Rhys_factor": {"r²SCAN": 5.0}}, {"charge": -1, "net_spin_μB": 1, "structure_in_HSE06": "One Ca lies on a 6-fold site of Ga, with 6 O at 2.16 to 2.33 Å. One Mg lies on a 6-fold site of Ga, with 6 O at 1.98 to 2.18 Å. Those two atoms are 3.09 Å apart.", "relaxation_energy_eV": {"HSE06": 1.24, "DD-r²SCAN": 1.46, "HISS": 1.61, "r²SCAN": 0.35}, "phonon_energy_meV": {"r²SCAN": 31}, "Huang_Rhys_factor": {"r²SCAN": 5.3}}], "electron_capture": {"reaction": "Ca_Ga–Mg_Ga(0) + e⁻ → Ca_Ga–Mg_Ga(-1)", "centre": "neutral", "energy_released_eV": {"HSE06": 3.39, "DD-r²SCAN": 3.93, "HISS": 3.94, "r²SCAN": 2.86}, "barrier_on_the_curves_eV": {"r²SCAN": "over 2.5"}, "Marcus's_barrier_eV": {"HSE06": 1.4, "DD-r²SCAN": 1.27, "HISS": 1.01, "r²SCAN": "over 2.5"}, "emitted_light_eV": {"HSE06": 2.15, "DD-r²SCAN": 2.47, "HISS": 2.32, "r²SCAN": 2.52}, "its_width_at_0_K_eV": {"r²SCAN": 0.38}, "absorbed_light_that_frees_the_carrier_eV": {"HSE06": 4.17, "DD-r²SCAN": 5.13, "HISS": 5.3}}, "hole_capture": {"reaction": "Ca_Ga–Mg_Ga(-1) + h⁺ → Ca_Ga–Mg_Ga(0)", "centre": "attractive", "energy_released_eV": {"HSE06": 0.82, "DD-r²SCAN": 1.61, "HISS": 1.46, "r²SCAN": 0.16}, "barrier_on_the_curves_eV": {"r²SCAN": 0.02}, "Marcus's_barrier_eV": {"HSE06": 0.01, "DD-r²SCAN": 0.02, "HISS": 0.0, "r²SCAN": 0.02}, "emitted_light_eV": {"DD-r²SCAN": 0.41, "HISS": 0.09}, "absorbed_light_that_frees_the_carrier_eV": {"HSE06": 2.06, "DD-r²SCAN": 3.07, "HISS": 3.07, "r²SCAN": 0.51}}, "agreement_between_methods": {"the_level_lies": {"in the gap's lower half": "HSE06, DD-r²SCAN, HISS and r²SCAN"}, "the_electron's_capture_is": {"inverted": "HSE06, DD-r²SCAN, HISS and r²SCAN"}, "the_hole's_capture_is": {"inverted": "HSE06, DD-r²SCAN and HISS", "not inverted": "r²SCAN"}}, "atoms_in_HSE06": {"orbital_that_takes_the_carrier": "By Löwdin's projections at x = 0 and one k-point, which can make like atoms differ, it has 86% on O7 (mostly p), and 1% on the half of the atoms that is furthest from the defect.", "bonds_and_near_distances_that_change_most_Å_from_0_to_-1": ["Ga3–O7 2.124 → 1.915", "Ga1–O2 1.888 → 2.082", "Ga2–O10 2.082 → 1.890", "O12–Ga3 1.989 → 2.138", "O7–Mg1 2.165 → 2.033", "O11–Ga2 1.965 → 2.093"], "columns": "atom | place at x = 0, in Å from the defect's middle | move to x = 1, in Å | moments at x = 0 and 1, in μB | Bader charges likewise", "nearest_atoms": ["Ca1 | -0.88 -0.82 -1.04 | 0.00 0.04 0.01 | -0.01 0.00 | 1.58 1.58", "Mg1 | 0.88 0.82 1.04 | 0.01 -0.15 0.01 | 0.01 0.01 | 1.75 1.75", "O1 | 2.81 0.72 1.51 | 0.01 0.04 0.00 | 0.03 0.02 | -1.38 -1.38", "O2 | 0.51 2.35 2.29 | 0.08 -0.02 0.06 | 0.00 0.81 | -1.40 -0.83", "O3 | -1.06 0.92 0.42 | 0.03 0.05 0.07 | 0.00 0.04 | -1.42 -1.41", "O4 | 1.01 2.35 -0.36 | 0.03 0.02 0.06 | -0.01 0.00 | -1.40 -1.38", "O5 | 1.19 -0.87 -0.19 | 0.01 -0.03 -0.04 | 0.01 0.00 | -1.41 -1.43", "O6 | -3.00 -0.79 -1.40 | -0.01 0.00 0.01 | -0.01 0.00 | -1.36 -1.37", "O7 | 0.54 -0.85 2.38 | -0.09 -0.02 -0.08 | 0.82 0.00 | -0.82 -1.40", "O8 | -0.42 -2.58 -2.26 | 0.01 0.01 0.01 | 0.00 0.00 | -1.36 -1.36", "O9 | -0.99 -2.48 0.51 | -0.01 -0.03 -0.02 | 0.01 0.00 | -1.36 -1.36", "O10 | -0.47 1.03 -2.38 | 0.08 -0.05 0.11 | -0.81 0.00 | -0.81 -1.37", "Ga1 | 0.88 3.79 1.12 | 0.02 0.07 -0.16 | 0.00 0.01 | 2.05 2.05", "Ga2 | -0.90 2.40 -0.86 | 0.03 -0.11 -0.12 | -0.01 0.00 | 2.05 2.05", "Ga3 | 0.92 -2.42 0.99 | -0.04 0.10 0.12 | 0.01 0.00 | 2.05 2.05", "Ga4 | 0.98 2.28 4.03 | 0.05 -0.04 0.18 | 0.00 0.01 | 1.97 1.97", "Ga5 | -1.05 0.76 -4.17 | 0.07 0.02 0.22 | -0.01 0.00 | 1.98 1.97", "Ga6 | 1.04 -0.78 4.22 | -0.08 -0.03 -0.20 | 0.01 0.00 | 1.98 1.97", "O11 | -1.05 3.86 0.44 | 0.02 -0.03 -0.02 | 0.00 0.00 | -1.35 -1.35", "O12 | 1.06 -3.91 -0.31 | 0.00 0.00 0.02 | 0.00 0.00 | -1.35 -1.35"]}, "host_crystal": {"primitive_cell_Å": ["0.0000 3.0398 0.0000", "-1.3888 0.0000 5.6410", "6.1283 -1.5199 0.0022"], "supercell_matrix": [[-2, -2, -1], [-4, 1, 0], [1, -1, -2]], "nearest_image_Å": 12.6, "means_over_directions_in_r²SCAN": {"optical_permittivity": 3.78, "static_permittivity": 11.0, "mean_longitudinal_optical_phonon_meV": 80}, "masses_of_one_band_and_valley_in_HSE06": {"electron": {"density_of_states": 0.27, "harmonic_mean": 0.27}, "hole": {"density_of_states": 3.7, "harmonic_mean": 3.6}}}, "notes_on_the_results": {"notes_with_values_in_HSE06_unless_they_name_another_method": ["This Ca_Ga–Mg_Ga(0) lies 0.21 eV above the lowest that was found at that charge, which lies on site 1 of Ga's 2 kinds (4 O at a mean 1.84 Å in the crystal) and site 2 of Ga's 2 kinds (6 O at a mean 2.00 Å in the crystal). The level between the two charges' lowest states, which needs a change of site, is at 1.03 eV from the valence band's edge.", "Ca_Ga–Mg_Ga(0) has opposed moments, and may be a broken-symmetry stand-in for its true spin state.", "In the search for starts this pair at -1 lay above its separated parts at every Fermi level, so there it isn't bound, and would last only while they can't move.", "In HSE06, DD-r²SCAN and HISS the two states didn't keep one localised orbital and their own minima along the line, so there are no curves."]}, "run_times": ["HSE06 relaxation and search for lower electronic states in our DFT code, 4 runs (170 atoms): 22 to 127 s each on one H100.", "HSE06 in our DFT code: both charges' relaxations, the points of both curves, and the searches for lower electronic states (170 atoms): 371 s on one H100.", "HSE06 relaxation of the perfect supercell, and band edges in the primitive cell, in our DFT code (170 atoms): 19 s on one H200.", "HSE06 electron–phonon couplings with the band edges in our DFT code (170 atoms): 222 s on one H100.", "DD-r²SCAN in our DFT code: both charges' relaxations, the points of both curves, and the searches for lower electronic states (170 atoms): 477 s on one H100.", "DD-r²SCAN relaxation of the perfect supercell, and band edges in the primitive cell, in our DFT code (170 atoms): 17 s on one H200.", "HISS in our DFT code: both charges' relaxations, the points of both curves, and the searches for lower electronic states (170 atoms): 469 s on one H100.", "HISS relaxation of the perfect supercell, and band edges in the primitive cell, in our DFT code (170 atoms): 51 s on one H200.", "r²SCAN in our DFT code: both charges' relaxations, the points of both curves, and the searches for lower electronic states (170 atoms): 2,359 s on 32 vCPUs (AMD EPYC 9755).", "r²SCAN relaxation of the perfect supercell, and band edges in the primitive cell, in our DFT code (170 atoms): 20 s on 32 vCPUs (AMD EPYC)."]}